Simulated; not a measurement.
{"formula": "CsPtUO6", "space_group": "Imma", "property": "orbital make-up of the electronic states", "method": {"name": "r²SCAN, with Löwdin's projections of the states", "program": "our DFT code", "known_error": "In our tests on 61 crystals, our DFT code and VASP agreed within 0.05 eV on a centre and 1 point on a share nine times in ten, but another choice of orbitals often changes a share by 10 to 60% of itself, and typically moves a centre by 0.1 eV, or by 0.3 for an early metal's d and 0.7 for a metal's p."}, "notes": ["Our DFT code projects the states on free atoms' orbitals, made orthogonal by Löwdin's method, and our own script averages over energy, so counts and shares are approximate.", "A shell's centre is the mean energy of the middle 80% of its filled states, over all its element's atoms, and its marks are the means around their 10% and 90% points. Its count includes its share of the bonds, so a formally empty shell has one too.", "What a shell has below the lowest energy that is counted, as in the 2s bands of N, O and F, is left out, so its count can be short.", "Energies are from the Fermi level, and states are counted down to −12 eV, or −17 for Cs 5p. A shell may have gaps between its marks, so its centre is a mean and needn't be a level. Weight in a distant band can pull a mark far out, and the centre too.", "In reality the 5f states of U are much changed by spin–orbit coupling and by correlation, which are left out, so their figures are only a rough guide.", "Densities of states are of both spins, and are converged to about 5%, except beside narrow peaks and in dips. Those at the Fermi level are averaged over about 0.1 eV, so beside a steep edge they take in its tail.", "The empty d shell of Cs isn't projected on, though those of Ca, Sr and Ba are. So the other atoms' figures take in part of that weight, and can read up to about a fifth higher than they would beside one of those three.", "The rest of the states lies in shells that aren't named, such as most elements' outer s, or in no orbital, as between the atoms. Most metals' empty p shells aren't projected on, so their neighbours' counts and shares take in part of that weight.", "The d shell of U is wide enough to take in part of the neighbours' states, so its weight in the filled states and at the Fermi level can be too high.", "These states are calculated without spin–orbit coupling, which would split Cs 5p and Pt 5d."], "structure": {"cell": {"a": 7.184, "b": 7.875, "c": 10.68}, "sites": [["Cs", "4e", 0, 0.25, 0.6193], ["Pt", "4c", 0.25, 0.25, 0.25], ["U", "4a", 0, 0, 0], ["O", "4e", 0, 0.25, 0.3154], ["O", "4e", 0, 0.25, 0.9252], ["O", "16j", 0.1992, 0.071, 0.1254]], "relaxed_in": "r²SCAN", "starting_structure": "a calculated one from the Alexandria database"}, "values": {"filled_shells": {"Cs 5p": {"electrons_per_atom": 5.9, "centre_eV": -6.84, "lower_mark_eV": -7.0, "upper_mark_eV": -6.2}, "Pt 5d": {"electrons_per_atom": 7.2, "centre_eV": -4.4, "lower_mark_eV": -6.8, "upper_mark_eV": -0.5}, "U 6d": {"electrons_per_atom": 1.7, "centre_eV": -3.6, "lower_mark_eV": -6.4, "upper_mark_eV": -1.7}, "U 5f": {"electrons_per_atom": 2.5, "centre_eV": -2.18, "lower_mark_eV": -4.2, "upper_mark_eV": -0.7}, "O 2p": {"electrons_per_atom": 4.6, "centre_eV": -2.71, "lower_mark_eV": -5.9, "upper_mark_eV": -0.7}}, "states_at_the_fermi_level_per_eV_per_atom": 0.37, "mean_states_per_eV_per_atom_in_ranges_from_the_fermi_level": {"−1.5 to 0 eV": 0.74, "−0.3 to 0 eV": 0.58, "0 to 0.3 eV": 0.21, "0 to 1.5 eV": 0.074}, "shares_at_the_fermi_level_percent": {"O 2p": 63, "Pt 5d": 28, "U 5f": 4, "U 6d": 1, "the rest": 5}, "states_at_the_fermi_level_per_eV_per_atom_of_its_element": {"Pt 5d": 0.91, "U 6d": 0.022, "U 5f": 0.14, "O 2p": 0.35}}, "ground_state": {"method": "r²SCAN", "program": "our DFT code", "energy_above_hull_meV_per_atom": 46, "magnetic_order": "none"}, "notes_on_the_results": {"notes": ["Within 1.5 eV of the Fermi level the density of states, per eV and atom and averaged over about 0.1 eV, is highest (0.96) at −0.65 eV. Within 1.5 eV of the Fermi level it is lowest (0.000) at +1.15 eV.", "The remaining notes are on the crystal's structure and ground state.", "Spin–orbit coupling takes the ground state's density of states at the Fermi level from 0.37 to 0.29 per eV per atom."]}, "run_times": {"this_property": ["Our DFT code, r²SCAN single point with density of states (18 atoms, 7×7×7 k-mesh, 13×13×13 k-mesh for the density of states): 85 s on 16 vCPUs (Intel Xeon)."]}}